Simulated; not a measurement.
{"material": "amorphous Ge₄₄In₁₁Se₂₆Te₁₉", "family": "selector and phase-change alloys", "design": {"base": "Ge", "second": "Se", "second_percent": 26, "third": "In", "third_percent": 11, "fourth": "Te", "fourth_percent": 19}, "nominal_atomic_percent": {"Ge": 44.0, "In": 11.0, "Se": 26.0, "Te": 19.0}, "method": "A learned potential (a NEP) cooled 6 melts of about 99 atoms (starting temperature 1200 K) at 0.7 K/ps, under 0.3 GPa, and another, PET-MAD, annealed them. r²SCAN+rVV10 then relaxed each glass's atoms and volume at 0 K. The melts were cooled under a load, which was chosen to bring six trial glasses near their measured densities. So fast a quench leaves more disorder than a real glass has, and the composition may really crystallise or unmix. The cells were relaxed in r²SCAN+rVV10 at one k-point, without spin, first by VASP and then more tightly by our DFT code, which moved a cell's atoms by up to 0.26 Å. The density, the neighbours, the spectrum and HSE06's levels are our DFT code's, of the cells as it left them. The moduli, the formation energy and any dielectric constant are VASP's, of the cells as VASP had left them. A cell counts as relaxed if no force is over 0.15 eV/Å. A learned potential proposes how the ions follow a strain or a field, and directions in which it slides are pinned. That can leave one cell's modulus a fifth too high. The moduli are Voigt's averages, an upper bound. Neighbours are counted within 0.4 Å of the sum of their covalent radii but not across four-membered rings, and their means are over the atoms. The mean bond length averages each kind of bond's median. The formation energy is from the elements' crystals and molecules, whose runs had their own cutoff and k-meshes, with no correction. The electrons' responses are plain r²SCAN's. The spectrum is our DFT code's, of independent electrons on a 2×2×2 mesh, with the empty bands raised by HSE06's shift. Tauc's line is fitted where α is 100,000 to 400,000 per cm. The index is at 1550 nm, from that spectrum alone. The index leaves out the defects' absorption, below the Tauc gap or under 0.25 eV in r²SCAN. A nearly gapless cell's index can be a fifth from the others'. The gap between a cell's HSE06 levels is left out where its gap at Γ in r²SCAN+rVV10 is under 0.25 eV, as such a cell may have a lower state with spin. In plain r²SCAN the mean gap of the cells whose HSE06 gaps are given is 0.51 eV at Γ, but 0.19 eV on the spectrum's mesh, so a gap at Γ can overstate a cell's band gap.", "check_against_measurements": {"summary": "Against measurements on chalcogenide films and glasses, this method's mean error, and its root-mean-square error in a change, were: density 3% low and 4% (32 cases, and 1 with no value); Young's modulus 14% low and 20% (32 cases); index 7% high and 11% (18 cases); dielectric constant κ 4% high and 24% (8 cases, and 2 with no value); Tauc gap 22% low and 29% (27 cases). Over amorphous materials of all sorts, they were 1% high and 2% for 50 bond lengths, and 1% high and 13% for 53 coordination numbers. Between like materials the Tauc gap did no better than predicting no change. There were too few cases to judge dielectric constant κ. No formation energy or thermal conductivity was compared. The check didn't have our DFT code's relaxation, spectra and levels, so the errors with those are untested.", "properties": {"density": {"bar": "met", "least_change_taken_as_resolved": "10%"}, "Young's modulus": {"bar": "missed, with an error in a change of 20%, against a bar of 13% and 44% for predicting no change", "least_change_taken_as_resolved": "22%"}, "refractive index": {"bar": "missed, with an error in a change of 11%, against a bar of 3.5% and 22% for predicting no change", "least_change_taken_as_resolved": "13%"}, "mean bond length": {"bar": "missed, with an error in a change of 2.7% among films, against a bar of 2% and 22% for predicting no change", "least_change_taken_as_resolved": "4%"}, "mean coordination number": {"bar": "missed, with an error in a change of 13% (15% among films), against a bar of 10% and 69% for predicting no change", "least_change_taken_as_resolved": "17%"}}, "failed": {"Tauc gap, between like materials": "an error in a change of 29%, against a bar of 9% and 24% for predicting no change"}}, "density_g_per_cm3": {"mean": 5.394, "standard_error": 0.031, "cells": 6}, "youngs_modulus_gpa": null, "refractive_index": null, "tauc_gap_ev": {"mean": 0.409, "standard_error": 0.063, "cells": 6}, "mean_coordination": {"mean": 3.292, "standard_error": 0.031, "cells": 6}, "mean_bond_length_angstrom": {"mean": 2.621, "standard_error": 0.004, "cells": 6}, "formation_energy_ev_per_atom": {"mean": -0.103, "standard_error": 0.002, "cells": 6}, "reuss_lower_bound_on_youngs_modulus_gpa": null, "neighbours": {"Ge": {"Ge": {"number": 1.725, "median_distance_angstrom": 2.52}, "In": {"number": 0.126, "median_distance_angstrom": 2.737}, "Se": {"number": 1.038, "median_distance_angstrom": 2.482}, "Te": {"number": 0.817, "median_distance_angstrom": 2.687}}, "In": {"Ge": {"number": 0.5, "median_distance_angstrom": 2.737}, "In": {"number": 0.121, "median_distance_angstrom": 3.02}, "Se": {"number": 2.212, "median_distance_angstrom": 2.733}, "Te": {"number": 1.303, "median_distance_angstrom": 2.902}}, "Se": {"Ge": {"number": 1.755, "median_distance_angstrom": 2.482}, "In": {"number": 0.942, "median_distance_angstrom": 2.733}}, "Te": {"Ge": {"number": 1.894, "median_distance_angstrom": 2.687}, "In": {"number": 0.761, "median_distance_angstrom": 2.902}}}, "spectrum": {"note": "Near and below the gap it includes the defect states that so fast a quench leaves. There one cell's transition can dominate, and so coarse a mesh can exaggerate it. Points that those lowest transitions dominate are left out.", "photon_energy_ev": [0.9, 1.4, 1.9, 2.4, 2.9, 3.4], "epsilon_2": [7.557, 9.271, 10.939, 12.403, 13.652, 14.32]}, "each_cells_hse06_gap_between_levels_at_gamma_ev": [0.731, 0.644, null, 0.774, 0.729, 0.564], "hse06_shift_of_the_spectrum_ev": 0.26, "each_cells_refractive_index": [null, null, 4.507, 4.616, 4.217, 3.916], "notes_on_the_results": {"why_null": "Values of refractive_index and each_cells_refractive_index that aren't known to be sound are left out. Values of youngs_modulus_gpa and reuss_lower_bound_on_youngs_modulus_gpa that aren't known to be sound are left out.", "remarks": ["Cell 1 gave no response to a field. As VASP had left it, its gap in r²SCAN is under 0.25 eV on the spectrum's finer mesh, which is too narrow for a finite field, and its response is left out.", "Cell 2 gave no response to a field. As VASP had left it, its gap in r²SCAN is under 0.25 eV on the spectrum's finer mesh, which is too narrow for a finite field, and its response is left out.", "Cell 3 gave no response to a field. As VASP had left it, its gap in r²SCAN is under 0.25 eV, which is too narrow for a finite field.", "Cell 4 gave no response to a field. The electrons didn't reach self-consistency.", "HSE06's highest filled and lowest empty levels at Γ may be a defect's.", "HSE06's shift is how much further apart it puts the six levels on each side of the gap, on average, than r²SCAN does.", "Tauc's line is fitted to the cells' mean r²SCAN spectrum of independent electrons, raised by HSE06's shift, where α is 100,000 to 400,000 cm⁻¹.", "The cells that have a spectrum have a mean density of 5.394 g/cm³."]}, "run_times": ["melt and quench on a learned NEP in LAMMPS, and an anneal on PET-MAD-S 1.6, 6 runs (95 to 101 atoms): 986 to 1,119 s each on 4 vCPUs (AMD EPYC).", "r²SCAN+rVV10 relaxation in our DFT code, 6 runs (95 to 101 atoms): 78 to 203 s each on 8 vCPUs (AMD EPYC, Intel Xeon).", "r²SCAN optical spectrum and HSE06 levels in our DFT code, 6 runs (95 to 101 atoms): 93 to 132 s each on 16 vCPUs (AMD EPYC)."]}